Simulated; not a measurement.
{"formula": "KPO2F2", "space_group": "Pnma", "property": "electric field gradients and quadrupole couplings", "method": {"name": "r²SCAN", "program": "dft", "known_error": "In our tests on 74 crystals, 83 quadrupole couplings of various elements lay typically 10% from the measured ones, and within 25% four times in five, though small ones can be far off."}, "notes": ["The gradients are for atoms at rest. Vzz is the tensor's principal value of largest size. A coupling is the size of eQVzz/h, for the isotope's tabulated quadrupole moment Q (Stone, IAEA, INDC(NDS)-0833, 2021). A site's number counts its element's sites in the structure's order.", "The remaining notes are on the crystal's structure and ground state.", "The gap in r²SCAN is typically 20 to 30% too narrow, by our tests."], "structure": {"cell": {"a": 7.803, "b": 6.218, "c": 7.624}, "sites": [["K", "4c", 0.145, 0.25, 0.1396], ["P", "4c", 0.1012, 0.25, 0.6902], ["O", "8d", 0.1039, 0.0419, 0.7834], ["F", "4c", 0.2492, 0.25, 0.5501], ["F", "4c", 0.4479, 0.25, 0.9442]], "relaxed_in": "r²SCAN", "starting_structure": "a measured one from the Crystallography Open Database"}, "values": {"sites": {"K": {"Vzz_1e21_V_per_m2": 1.29, "asymmetry": 0.51, "Vzz_axis": "along c", "isotope": "39K", "quadrupole_coupling_size_MHz": 1.88, "highest_NQR_line_MHz": 0.979}, "P": {"Vzz_1e21_V_per_m2": -10.4, "asymmetry": 0.47}, "O": {"Vzz_1e21_V_per_m2": 7.58, "asymmetry": 0.21, "isotope": "17O", "quadrupole_coupling_size_MHz": 4.69, "highest_NQR_line_MHz": 1.4}, "F1": {"Vzz_1e21_V_per_m2": 16.5, "asymmetry": 0.1}, "F2": {"Vzz_1e21_V_per_m2": 16.9, "asymmetry": 0.09}}}, "ground_state": {"method": "r²SCAN", "program": "dft", "energy_above_hull_meV_per_atom": 4, "magnetic_order": "none"}, "run_times": {"this_property": ["r²SCAN single point with electric field gradients (24 atoms, 120 k-points): 6 s on 16 vCPUs (AMD EPYC)."]}}